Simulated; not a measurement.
{"formula": "RbNaNpCl5", "space_group": "C2/c", "property": "effective masses", "method": {"name": "r²SCAN+rVV10 without spin–orbit coupling or phonons, as the bare bands' conductivity masses, averaged over each edge's carriers at 300 K", "program": "The DFT code and BoltzTraP2 26.3.1"}, "notes": ["A carrier's mass is the harmonic mean over directions.", "The distance to the next band is the least at one k-point, among the states within 0.1 eV of the edge.", "A density-of-states mass is that of one band with both spins which would hold as many carriers.", "The moments are held in their order, which a real crystal may have lost at 300 K. Another order, even of nearly the same energy, can halve or double a heavy mass.", "Values are capped at 50 mₑ. A heavier mass is only rough, and the interpolation's noise can make it far too light.", "In reality an actinide's 5f bands are much changed by spin–orbit coupling and by correlation, which are left out, so the figures for any edge that is made of them are only a rough guide.", "Coordinates of k are in the reciprocal axes of the conventional cell.", "The remaining notes are on the crystal's structure and ground state.", "A partly filled 5f shell has several states in r²SCAN, and a calculation can end in one that is up to 0.1 eV per atom above the lowest, with another gap and another ranking of the magnetic orders.", "The ground state's moments on neptunium are the spins alone, without the orbital moments that spin–orbit coupling brings. The real moments on neptunium, and their order, may be quite different, or they may vanish.", "r²SCAN puts the filled 5f levels of neptunium too high and the empty ones too low, so the real gap may be much wider than r²SCAN's, as it was by 1.5 to 2 eV in our tests of three dioxides.", "With spin–orbit coupling a gap in r²SCAN+rVV10 is usually too narrow, so it needn't be nearer the real one than the gap without.", "r²SCAN+rVV10 can choose the wrong magnetic order, or give one to a crystal that really has none."], "caution": "Some of these results are doubtful; see the notes after them.", "structure": {"cell": {"a": 8.705, "b": 12.719, "c": 9.866, "beta": 108.35}, "sites": [["Rb", "4e", 0, 0.3557, 0.25], ["Na", "4e", 0, 0.6757, 0.25], ["Np", "4a", 0, 0, 0], ["Cl", "4e", 0, 0.0965, 0.25], ["Cl", "8f", 0.1199, 0.191, 0.6077], ["Cl", "8f", 0.1855, 0.4423, 0.9633]], "relaxed_in": "r²SCAN+rVV10", "starting_structure": "a calculated one from the Alexandria database"}, "values": {"electron_mass_mₑ": "over 50", "electron_masses_by_direction_mₑ": {"at 2° from c": 41, "at 2° from the normal to the bc plane": "over 50", "along b": "over 50"}, "electron_density_of_states_mass_mₑ": 18, "effective_density_of_conduction_states_at_300_K_per_cm3": 1.9e+21, "conduction_bottom_at": "zone-boundary point k = (0.5, 0.5, 0)", "distance_to_the_next_conduction_band_of_its_spin_eV": 0.0, "distance_to_the_conduction_bottom_of_the_other_spin_eV": 0.77, "hole_mass_mₑ": 12, "hole_masses_by_direction_mₑ": {"at 8° from c": 4.8, "at 8° from the normal to the bc plane": 20, "along b": "over 50"}, "hole_density_of_states_mass_mₑ": 6.3, "effective_density_of_valence_states_at_300_K_per_cm3": 4e+20, "valence_top_at": "Γ", "distance_to_the_next_valence_band_of_its_spin_eV": 0.0, "distance_to_the_valence_top_of_the_other_spin_eV": 2.89}, "ground_state": {"method": "r²SCAN+rVV10", "program": "dft", "energy_above_hull_meV_per_atom": 100, "magnetic_order": "ferromagnetic", "kind_of_order_is_decided_in_this_method": false}, "notes_on_the_results": {"notes": ["Electrons, whose edge lies at the zone-boundary point k = (0.5, 0.5, 0): 41.1 mₑ at 2° from c, 300 at 2° from the normal to the bc plane and 580 along b, with a harmonic mean of 100. Their density-of-states mass, that of one band with both spins which would hold as many carriers as all their valleys do, is 17.7 mₑ. At the edge's own wavevector, the next band of its spin lies 0.04 eV higher. Among the states within 0.1 eV of the edge, that vertical distance falls to zero. The other spin's edge lies about 0.77 eV higher.", "Holes, whose edge lies at Γ: 4.77 mₑ at 8° from c, 20.4 at 8° from the normal to the bc plane and 470 along b, with a harmonic mean of 11.5. Their density-of-states mass, that of one band with both spins which would hold as many carriers as all their valleys do, is 6.30 mₑ. At the edge's own wavevector, the next band of its spin lies 0.09 eV lower. Among the states within 0.1 eV of the edge, that vertical distance falls to zero. The other spin's edge lies about 2.89 eV lower.", "HSE06 puts the conduction bottom at zone-boundary point k = (0, 1, 0), so the electrons' masses may differ from these.", "The gap of these bands, 1.79 eV, is well under HSE06's, 3.69, so their edges may be other states than the real ones, or have other shapes.", "The remaining notes are on the crystal's structure and ground state.", "The magnetic order is undecided, since the lowest states are too close to rank with confidence."], "on_the_method": {"known_error": "We have no test on magnets or on bands as narrow as its electrons' and holes', whose masses depend strongly on the functional, and whose real carriers often hop as small polarons."}}, "run_times": {"this_property": ["r²SCAN+rVV10 single point with band energies, 6 runs (16 atoms, 96 k-points, spin-polarised): from 6.8 min (bands at 52 k-points) to 12 min (bands at 320 k-points) on 16 vCPUs (Intel Xeon), summing to 49 min.", "BoltzTraP2, band interpolation and Boltzmann transport (16 atoms, 14 bands, 238 irreducible k-points): 7 s on 4 vCPUs (AMD EPYC).", "Together these used 13 vCPU-hours."]}}